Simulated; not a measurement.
{"formula": "NaCeSeS", "space_group": "R3m", "property": "magnetic ground state among collinear orders", "method": {"name": "r²SCAN+rVV10", "program": "dft", "known_error": "On compounds of Ce, Yb and the actinides in our tests, it told rightly whether a magnet has a net moment or is an antiferromagnet in 29 of 41, and gave moments to 30 of 43 that have no magnetic order. Its competing phases and elements may have used any of our builds. Put on one zero, their energies agreed within 0.13 meV per atom in nine of ten, but about one magnetic run in fifty ended in another state."}, "notes": ["The moments are spins alone, and a site's is that within a sphere whose radius is about 0.4 of its atom's shortest bond.", "r²SCAN leaves the 4f electron of trivalent Ce at the Fermi level, which can make an insulator a metal. A partly filled 4f shell has several states in r²SCAN, and a calculation can end in one that is up to 0.1 eV per atom above the lowest.", "The moment on Ce is the spin alone, without the orbital moment, which opposes the spin and is usually larger."], "caution": "Some of these results are doubtful; see the notes after them.", "structure": {"cell": {"a": 4.226, "c": 20.095}, "sites": [["Na", "3a", 0, 0, 0], ["Ce", "3a", 0, 0, 0.4944], ["Se", "3a", 0, 0, 0.2455], ["S", "3a", 0, 0, 0.7531]], "relaxed_in": "r²SCAN+rVV10", "starting_structure": "a calculated one from the Alexandria database"}, "values": {"magnetic_order": "ferromagnetic", "kind_of_order_is_decided_in_this_method": false, "net_moment_μB_per_formula_unit": 1.0, "magnetisation_T": 0.11, "site_moments_μB": {"Ce": 1.0}, "list_of_orders": [{"order": "parallel spins", "energy_meV_per_magnetic_atom": 0}, {"order": "spins opposed in none of the Ce–Ce pairs at 4.23 Å, all at 7.13 Å and none at 7.32 Å", "energy_meV_per_magnetic_atom": 0.0}, {"order": "spins opposed in 2/3 of the Ce–Ce pairs at 4.23 Å, 1/3 at 7.13 Å and 2/3 at 7.32 Å", "energy_meV_per_magnetic_atom": 0.1}, {"order": "spins opposed in 2/3 of the Ce–Ce pairs at 4.23 Å, 2/3 at 7.13 Å and 2/3 at 7.32 Å", "energy_meV_per_magnetic_atom": 0.2}]}, "ground_state": {"method": "r²SCAN+rVV10", "program": "dft", "energy_above_hull_meV_per_atom": 4}, "notes_on_the_results": {"notes": ["By their coarse meshes of k-points, the list's energies can be several meV off.", "The lowest orders that were compared lie within 1 meV per magnetic atom of each other, so in this method the crystal would order only below about 10 K, if at all, unless other pairs of spins couple more strongly.", "The magnetic order is undecided, since the lowest states are too close to rank with confidence. One of them has opposed spins and no net moment, and the values are for another.", "This is the lowest state found from seven collinear starts. The list's distances and energies, per Ce, are from rougher runs with fewer k-points, on the structure relaxed from parallel spins. With the full k-points, and relaxed only where that promised a gain, the best other state (spins opposed in 2/3 of the pairs at 4.23 Å, 1/3 at 7.13 Å and 1/3 at 7.32 Å) lies within 0.1 meV per Ce of it. The gap depends on the order: in r²SCAN+rVV10 and on the same k-points, another state, with opposed spins and no net moment, has a gap that is 0.11 eV wider. The list leaves out further states, from +0.3 up.", "Beside the open 4f shell of trivalent Ce, the gap in r²SCAN+rVV10 usually opens at the 4f levels, and one of this size was typically a third of HSE06's in our tests."]}}